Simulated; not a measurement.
{"material": "amorphous Ta₅₈Bi₁₉Ti₁₆Hf₇ oxide", "nominal_atomic_percent": {"Bi": 5.95, "Hf": 2.19, "O": 68.7, "Ta": 18.15, "Ti": 5.01}, "how_its_cells_were_made": "The learned potential PET-MAD-S 1.6 cooled 6 melts of about 100 atoms (starting temperature 4000 to 4400 K) at 88 to 96 K/ps, with its pressure corrected to DFT's, to 45% of their starting temperature, and then to 300 K in a few ps. VASP, in r²SCAN+rVV10 without spin, then relaxed each glass's atoms and volume at 0 K. Springs kept the hot anions from pairing. So fast a quench leaves more disorder than a real glass has, and the composition may really crystallise or unmix.", "cell": "Number 3 of 6. One cell's values scatter about the glass's.", "atoms_in_the_cell": {"Bi": 6, "Hf": 2, "O": 68, "Ta": 18, "Ti": 5}, "structure": {"method": "A learned potential's quench, last relaxed in r²SCAN+rVV10 by our DFT code.", "cubic_cell_side_angstrom": 10.879, "positions_angstrom": {"Bi": [[6.43, 2.14, 10.13], [5.73, 2.16, 6.06], [7.74, 10.57, 3.95], [10.58, 5.07, 6.89], [8.66, 7.84, 6.43], [2.8, 10.38, 3.16]], "Hf": [[0.18, 10.38, 5.81], [5.07, 9.27, 0.37]], "O": [[4.51, 4.03, 7.74], [5.07, 1.53, 3.88], [1.68, 3.46, 6.77], [9.05, 7.12, 0.48], [9.09, 6.16, 7.97], [9.33, 1.04, 3.09], [3.33, 2.0, 8.92], [3.11, 1.24, 2.0], [6.32, 4.68, 6.1], [3.94, 7.62, 10.65], [7.49, 3.51, 3.83], [3.38, 9.64, 7.68], [4.63, 0.4, 10.76], [10.65, 9.16, 7.41], [1.37, 0.82, 4.51], [1.24, 0.31, 7.5], [1.07, 7.83, 2.18], [3.1, 9.32, 1.2], [7.33, 0.23, 10.43], [1.5, 8.44, 9.25], [0.15, 3.4, 4.46], [6.6, 8.11, 0.96], [7.21, 2.16, 7.98], [9.68, 7.31, 3.23], [3.81, 5.64, 5.8], [9.01, 3.55, 6.1], [10.01, 2.82, 8.62], [9.22, 0.22, 8.27], [7.13, 9.85, 7.17], [1.69, 6.4, 0.02], [1.68, 5.91, 4.09], [3.21, 5.52, 1.84], [1.38, 3.44, 9.75], [7.18, 8.3, 3.74], [5.8, 9.29, 9.21], [6.17, 7.47, 6.68], [9.38, 3.57, 2.43], [3.59, 7.56, 3.21], [6.59, 5.84, 8.76], [5.22, 9.7, 2.47], [8.29, 8.21, 9.21], [9.75, 5.0, 10.1], [8.73, 9.62, 1.99], [0.79, 10.43, 2.17], [4.12, 7.24, 8.0], [9.33, 9.71, 5.03], [10.18, 1.37, 5.83], [4.93, 9.35, 5.31], [8.33, 6.08, 5.16], [2.91, 3.45, 3.86], [3.42, 5.08, 9.75], [10.19, 9.99, 10.5], [6.18, 2.74, 1.58], [5.11, 0.4, 7.29], [5.47, 6.54, 4.12], [1.19, 9.0, 4.69], [3.53, 3.06, 0.59], [1.73, 5.68, 8.07], [10.68, 6.93, 5.8], [7.55, 5.77, 2.5], [8.4, 2.84, 0.12], [0.7, 4.08, 1.1], [7.3, 5.09, 0.13], [5.08, 4.29, 3.44], [7.77, 1.46, 5.43], [1.82, 0.19, 10.05], [10.61, 1.61, 0.56], [3.25, 1.6, 6.08]], "Ta": [[8.18, 7.7, 2.02], [3.65, 5.58, 3.99], [9.28, 2.66, 4.24], [1.79, 2.56, 5.05], [2.64, 6.92, 9.21], [7.69, 3.94, 1.63], [0.49, 7.37, 4.03], [5.39, 5.8, 7.36], [7.76, 9.95, 8.97], [6.92, 5.3, 4.37], [10.47, 3.33, 10.6], [10.15, 10.87, 1.39], [2.74, 3.83, 8.37], [8.99, 1.97, 7.32], [5.2, 9.17, 7.27], [2.67, 7.42, 1.41], [8.3, 6.22, 9.8], [0.51, 10.02, 8.99]], "Ti": [[3.07, 1.25, 0.05], [2.36, 4.51, 0.49], [5.31, 8.45, 3.78], [3.21, 0.61, 7.61], [4.51, 2.62, 2.66]]}}, "density": {"method": "The volume that VASP's r²SCAN+rVV10 gave after the learned potential's quench.", "known_error": "It was 4% from the measured density (root mean square) in 45 oxide glasses and dense films.", "g_per_cm3": 7.99}, "thermal_conductivity": {"method": "Calculated by the harmonic theory of Allen and Feldman, in r²SCAN+rVV10 without spin, by our plane-wave PAW DFT code. That relaxed the cell's atoms again at its volume, to 0.003 eV/Å, and found its force constants by perturbation theory, at 500 eV and Γ. They were interpolated to 4×4×4 wavevectors, with the long-ranged forces of the Born charges. A mode's diffusivity sums its couplings to the others by the heat flux, and we gave that sum's delta function a Gaussian's standard deviation of 1.1 meV, which is four spacings of the lower half of the modes. The modes have Bose–Einstein statistics, and the structure is frozen at every temperature. Anharmonicity, the long free paths of sound waves, any electrons' heat and a film's interfaces are left out.", "known_error": "It usually reads low, and it failed its check on films. For about 55 bulk oxide glasses at room temperature, it gave a median 0.8 of the measured value, and 0.65 to 1.1 for eight in ten. About a quarter of those were measured as diffusivities, which we multiplied by our own heat capacities. For 19 oxide and nitride films the median was 0.8 too, but that range was 0.5 to 1.6, and it predicted the changes between one laboratory's films no better than assuming none. In–Zn and In–Ga–Zn oxides read 0.45 to 0.75, and no oxide of Hf or Zr could be checked. Other temperatures are nearly unchecked, and the cold values can be much lower still, as Si₃N₄'s was at 100 K.", "cautions": ["Some of these results are doubtful; see the notes after them."], "at_300_k_w_per_m_k": 0.77, "along_x_y_and_z_at_300_k_w_per_m_k": [0.704, 0.795, 0.811], "by_temperature_w_per_m_k": {"100 K": 0.372, "150 K": 0.521, "200 K": 0.632, "250 K": 0.712, "300 K": 0.77, "400 K": 0.843, "500 K": 0.885, "600 K": 0.91}, "notes_on_the_results": {"cautions": ["In this cell, some interpolated modes away from Γ are imaginary, and are left out."]}}, "dielectric_response": {"method": "Perturbation theory in r²SCAN+rVV10 by our DFT code, on a shifted 2×2×2 mesh, with the ions' part from the harmonic modes at Γ. One soft mode can dominate that part in a cell.", "known_error": "These weren't themselves checked against measurements. In 356 oxide cells both constants were a median 2% above those of a method in VASP, whose static constant erred by about 25% against measured oxides. That one was 1.6 to 1.8 times too high for five of nine films with much La or Zr, and only 0.4 to 0.6 of the four highest measured constants, those of Nb₂O₅, SrTa₂O₆, LaLuO₃ and a bismuth borate.", "electronic_dielectric_constant": 5.02, "static_dielectric_constant": 29.6, "mean_born_charges_e": {"Bi": 4.72, "Hf": 5.33, "O": -2.65, "Ta": 6.5, "Ti": 4.88}}, "run_times": ["r²SCAN+rVV10 relaxation, perturbation theory with a field and Allen–Feldman sums in our DFT code (99 atoms): 570 s on 16 vCPUs (AMD EPYC)."]}